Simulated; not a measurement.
{"formula": "RhPt7B3", "space_group": "Cm", "property": "optical response and colour of a metal", "method": {"name": "r²SCAN", "program": "dft", "known_error": "In our tests on 21 metals, its reflectance near 633 nm missed the measured one by 4 percentage points in the median, but by 19 to 28 in copper, TiN and AuAl₂, and in an earlier test by 38 in VN."}, "notes": ["The spectrum is that of independent particles, without local fields or spin–orbit coupling. The free electrons' damping isn't calculated, but taken as 0.1 eV. The transitions between bands are smeared by 0.1 eV, and their lifetimes, which would smooth peaks and dips, are left out.", "A reflectance is a flat surface's at normal incidence, and the colour is that of its mirror reflection in daylight. They and ε are means over polarisations. The film is free-standing and has that mean ε, and the sunlight is AM1.5G. The sphere is far smaller than the wavelength, and a value for a range is a mean over photon energy.", "The lowest plasmon is taken as the first energy at which ε₁ rises through zero with an ε₂ under 2, or under 5 if that zero is sharp. The strongest peak of energy loss can lie far higher. Over 8 eV ε₁ often grazes zero, so the plasmon can be many eV wide, and another zero could have counted. Its energy hasn't been tested against measurement."], "caution": "The crystal's structure or ground state is in some doubt; see the notes after the results.", "values": {"unscreened_plasma_energy_of_free_electrons_eV": 5.11, "least_unscreened_plasma_energy_over_polarisations_eV": 4.48, "polarisation_of_plasmon_and_onset": "in the direction in which the crystal conducts best", "lowest_plasmon_eV": 22.79, "interband_onset_eV": null, "reflectance_percent": {"450 nm": 53, "550 nm": 56, "633 nm": 59, "650 nm": 59}, "permittivity_at_633_nm": {"ε1": -5.3, "ε2": 19}, "interband_ε2": {"0.5 eV": 73, "0.75 eV": 57, "1 eV": 44, "1.25 eV": 33, "1.5 eV": 25, "2 eV": 18, "3 eV": 13, "5 eV": 8.4}, "plasmonic_quality_−ε1/ε2_at_633_nm": 0.28, "colour_CIELAB": {"L*": 80, "a*": 1, "b*": 3, "C*": 4}, "sunlight_absorbed_by_an_opaque_piece_percent": 35, "daylight_through_a_10_nm_film_percent": 25, "width_of_hyperbolic_range_eV": 0.0, "absorption_of_a_small_sphere_in_water_um2_per_um3": {"400 to 700 nm": 17, "700 to 1350 nm": 4.4}, "mean_interband_ε2_from_800_to_2500_nm": 44}, "structure": {"cell": {"a": 11.851, "b": 6.423, "c": 4.376, "beta": 118.3}, "sites": [["Rh", "2a", 0, 0, 0], ["Pt", "2a", 0.2507, 0, 0.5027], ["Pt", "2a", 0.4952, 0, 1.0025], ["Pt", "2a", 0.7501, 0, 0.503], ["Pt", "4b", 0.3029, 0.2459, 1.0705], ["Pt", "4b", 0.5511, 0.248, 0.5782], ["B", "2a", 0.917, 0, 0.4092], ["B", "4b", 0.1345, 0.2477, 0.153]], "relaxed_in": "r²SCAN", "starting_structure": "a calculated one from the Alexandria database"}, "ground_state": {"method": "r²SCAN", "program": "dft", "energy_above_hull_meV_per_atom": 27, "magnetic_order": "none"}, "notes_on_the_results": {"notes": ["The free electrons' plasma energy is 5.11 eV (5.8 at 53° from a, 5.0 at 24° from c and 4.5 along b). The plasmon is given for light polarised in the direction in which the crystal conducts best. That polarisation's ε₁ first rises through zero at 3.17 eV, but with an ε₂ of 13 that is too damped to count as a plasmon. The lowest zero that is sharp, or has little loss, is the plasmon at 22.79 eV.", "For light polarised in the direction in which the crystal conducts best, the ε₂ of the transitions between bands is already over 1 at 0.3 eV, the lowest energy that is looked at, so no onset is given. A clear window, in which it stays under 1 just above the plasmon, is looked for only where the plasmon lies under 5 eV.", "At 633 nm, depending on the polarisation, the reflectance runs from 56 to 61%, a contrast of 6 points by the unrounded values.", "The absorption of a small sphere of it in water has no strong, clear peak between 0.5 and 5 eV, but rises to 56 μm² per μm³ by 5 eV. The sphere's plasmon needs ε₁ near −3.5 and a small ε₂.", "From 4.03 eV to 5.78 eV, ε₁ is negative for one polarisation and positive for another, and that is the widest of several such stretches. But to count as hyperbolic it has to be larger in size than ε₂ in both, and no such range is 0.05 eV wide. Within that stretch it comes nearest at 4.64 eV, where ε is −1.2 + 10i at 58° from c and 0.89 + 8.3i along b.", "The remaining notes are on the crystal's structure and ground state.", "The crystal's relaxation moved far from the starting structure."]}, "run_times": {"this_property": ["r²SCAN single point with independent-particle optics (11 atoms, 400 k-points, 200-point k-mesh for the optics, 165 bands, k·p interpolation between the k-points): 66 s on 16 vCPUs (Intel Xeon)."]}}